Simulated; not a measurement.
{"formula": "PbCoBr4", "space_group": "Cmcm", "property": "Bader charges", "method": {"name": "r²SCAN+U+rVV10 (U = 2.3 eV on Co), with Bader's analysis of the density", "program": "our DFT code", "known_error": "In our tests on over 100 crystals, our DFT code's and VASP's mean charges of an element differed by 0.01 e in the median, and by about 0.3 e at most, in perchlorates, where our DFT code's match a calculation with all the electrons."}, "notes": ["A Bader charge is not an oxidation state: in a salt it's usually smaller, and in an alloy it also counts how the atoms share the space.", "Our own script averages the atoms' charges, and gives any maximum of the density on a bond between two like atoms of a non-metal or metalloid to those atoms.", "The values leave out spin–orbit coupling.", "The remaining notes are on the crystal's structure and ground state.", "In our tests on five chlorides and bromides, the gap in r²SCAN with a U was up to 1.5 eV too narrow.", "With spin–orbit coupling a gap in r²SCAN+U+rVV10 is usually too narrow, so it needn't be nearer the real one than the gap without.", "r²SCAN+U+rVV10 can choose the wrong magnetic order, or give one to a crystal that really has none."], "structure": {"cell": {"a": 7.91, "b": 10.467, "c": 9.4}, "sites": [["Pb", "4a", 0, 0, 0], ["Co", "4c", 0, 0.3811, 0.25], ["Br", "8f", 0, 0.2849, 0.0189], ["Br", "8g", 0.2531, 0.5167, 0.25]], "relaxed_in": "r²SCAN+U+rVV10 (U = 2.3 eV on Co)", "starting_structure": "a calculated one from the Alexandria database"}, "values": {"mean_charges_e": {"Pb": 1.23, "Co": 1.11, "Br": -0.58}, "mean_basin_volumes_Å3": {"Pb": 25.7, "Co": 14.2, "Br": 37.9}}, "ground_state": {"method": "r²SCAN+U+rVV10", "program": "our DFT code", "energy_above_hull_meV_per_atom": 80, "magnetic_order": "antiferromagnetic"}, "run_times": {"this_property": ["Our DFT code, r²SCAN+U+rVV10 single point with Bader charges (24 atoms, 64 k-points, spin-polarised): 81 s on 16 vCPUs (Intel Xeon)."]}}